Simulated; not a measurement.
{"formula": "CaPt6Ga4", "space_group": "P-6m2", "property": "orbital make-up of the electronic states", "method": {"name": "r²SCAN, with Löwdin's projections of the states", "program": "our DFT code", "known_error": "In our tests on 61 crystals, our DFT code and VASP agreed within 0.05 eV on a centre and 1 point on a share nine times in ten, but another choice of orbitals often changes a share by 10 to 60% of itself, and typically moves a centre by 0.1 eV, or by 0.3 for an early metal's d and 0.7 for a metal's p."}, "notes": ["Our DFT code projects the states on free atoms' orbitals, made orthogonal by Löwdin's method, and our own script averages over energy, so counts and shares are approximate.", "A shell's centre is the mean energy of the middle 80% of its filled states, over all its element's atoms, and its marks are the means around their 10% and 90% points. Its count includes its share of the bonds, so a formally empty shell has one too.", "Energies are from the Fermi level, and states are counted down to −12 eV, or −17 for Ga 4s and Ga 4p. A shell may have gaps between its marks, so its centre is a mean and needn't be a level. Weight in a distant band can pull a mark far out, and the centre too.", "Densities of states are of both spins, and are converged to about 5%, except beside narrow peaks and in dips. Those at the Fermi level are averaged over about 0.1 eV, so beside a steep edge they take in its tail.", "The rest of the states lies in shells that aren't named, such as most elements' outer s, or in no orbital, as between the atoms. Most metals' empty p shells aren't projected on, so their neighbours' counts and shares take in part of that weight.", "The empty d shell of Ca is projected on for the shares, and not for the counts.", "The d shell of Ca is wide enough to take in part of the neighbours' states, so its weight at the Fermi level can be too high.", "These states are calculated without spin–orbit coupling, which would split Pt 5d."], "values": {"filled_shells": {"Pt 5d": {"electrons_per_atom": 9.0, "centre_eV": -3.61, "lower_mark_eV": -5.8, "upper_mark_eV": -1.8}, "Ga 4s": {"electrons_per_atom": 1.2, "centre_eV": -7.42, "lower_mark_eV": -10.0, "upper_mark_eV": -1.8}, "Ga 4p": {"electrons_per_atom": 2.3, "centre_eV": -4.34, "lower_mark_eV": -7.8, "upper_mark_eV": -1.1}}, "states_at_the_fermi_level_per_eV_per_atom": 0.32, "mean_states_per_eV_per_atom_in_ranges_from_the_fermi_level": {"−1.5 to 0 eV": 0.35, "−0.3 to 0 eV": 0.24, "0 to 0.3 eV": 0.41, "0 to 1.5 eV": 0.32}, "shares_at_the_fermi_level_percent": {"Pt 5d": 42, "Ga 4p": 29, "Ga 4s": 8, "Ca 3d": 8, "the rest": 13}, "states_at_the_fermi_level_per_eV_per_atom_of_its_element": {"Ca 3d": 0.27, "Pt 5d": 0.25, "Ga 4s": 0.069, "Ga 4p": 0.25}}, "structure": {"cell": {"a": 7.31, "c": 3.901}, "sites": [["Ca", "1a", 0, 0, 0], ["Pt", "3j", 0.5329, 0.4671, 0], ["Pt", "3k", 0.1975, 0.8025, 0.5], ["Ga", "1c", "1/3", "2/3", 0], ["Ga", "3k", 0.8033, 0.1967, 0.5]], "relaxed_in": "r²SCAN", "starting_structure": "a calculated one from the Alexandria database"}, "ground_state": {"method": "r²SCAN", "program": "our DFT code", "energy_above_hull_meV_per_atom": 0, "magnetic_order": "none"}, "notes_on_the_results": {"notes": ["Within 1.5 eV of the Fermi level the density of states, per eV and atom and averaged over about 0.1 eV, is highest (0.74) at −1.35 eV. Within 1.5 eV of the Fermi level it is lowest (0.20) at +0.90 eV."]}, "run_times": {"this_property": ["Our DFT code, r²SCAN single point with density of states, 2 runs (11 atoms, 324 k-points, 2,057-point k-mesh for the density of states): 31 to 36 s each on 16 vCPUs (AMD EPYC).", "Of these, the runs added for the analysis of the shells (methods run: r²SCAN) used 8.3 vCPU-minutes.", "Of these, the runs added for the analysis of the Fermi level (methods run: r²SCAN) used 9.6 vCPU-minutes.", "A calculation may also rest on runs that weren't added for it."]}}